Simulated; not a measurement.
{"formula": "YSF", "space_group": "P6_3/mmc", "property": "infrared spectrum", "method": {"name": "r²SCAN, from the harmonic vibrations at Γ and the Born charges", "program": "dft", "known_error": "In our tests of r²SCAN on 200 measured infrared and Raman lines of 41 crystals, half of the frequencies were within 1.6% and nine in ten within 7%, soft ones worst, but no intensity was compared with a measurement."}, "notes": ["By symmetry, the optical modes are A1g + E1g + 4E2g, seen in Raman spectra alone; 4A2u + 4E1u, seen in infrared spectra alone; and 4B1g + 2B2u + 2E2u, seen in neither.", "Only a few kinds of bond are examined in naming a mode's motion, so it may also stretch others.", "The lines are at their harmonic, transverse frequencies, and a negative one is imaginary. Stability away from Γ wasn't calculated. Intensities are areas, averaged over directions and for a mole of the formula as it's written. A relative one has the largest as 100, and is null where symmetry forbids the line. Brackets give the direction of the field that is absorbed. Only the main shares of the kinetic energy are given.", "The remaining notes are on the crystal's structure and ground state.", "A real form can lie above another if it is made at high pressure or temperature. DFT can also misrank two forms, as r²SCAN puts rutile above anatase, and hcp Co above bcc.", "The gap in r²SCAN is typically 20 to 30% too narrow, by our tests."], "caution": "Some of these results are doubtful; see the notes after them.", "structure": {"cell": {"a": 4.039, "c": 16.784}, "sites": [["Y", "2a", 0, 0, 0], ["Y", "2c", "1/3", "2/3", 0.25], ["S", "4f", "1/3", "2/3", 0.0861], ["F", "2b", 0, 0, 0.25], ["F", "2d", "1/3", "2/3", 0.75]], "relaxed_in": "r²SCAN", "starting_structure": "a measured one from the Crystallography Open Database"}, "values": {"infrared_active_lines": 8, "strongest_line_cm-1": null, "as_calculated_for_the_unstable_structure": {"strongest_line_cm-1": 201, "its_intensity_km_per_mol": 721, "total_intensity_km_per_mol": 1365, "highest_polar_longitudinal_frequency_cm-1": 496, "lines": [{"frequency_cm-1": -114, "symmetry": "A2u (∥ c)", "relative_intensity": 0, "raman_active": false, "kinetic_energy": "F 100%"}, {"frequency_cm-1": -114, "symmetry": "B1g", "relative_intensity": null, "raman_active": false, "kinetic_energy": "F 100%"}, {"frequency_cm-1": 37, "symmetry": "E2g", "relative_intensity": null, "raman_active": true, "kinetic_energy": "Y 74%, F 26%"}, {"frequency_cm-1": 38, "symmetry": "E2u", "relative_intensity": null, "raman_active": false, "kinetic_energy": "Y 63%, S 37%"}, {"frequency_cm-1": 50, "symmetry": "E1u (⊥ c)", "relative_intensity": 0, "raman_active": false, "kinetic_energy": "Y 72%, S 15%"}, {"frequency_cm-1": 104, "symmetry": "B1g", "relative_intensity": null, "raman_active": false, "kinetic_energy": "Y 51%, F 41%"}, {"frequency_cm-1": 123, "symmetry": "B2u", "relative_intensity": null, "raman_active": false, "kinetic_energy": "Y 78%, S 22%"}, {"frequency_cm-1": 154, "symmetry": "A2u (∥ c)", "relative_intensity": 0, "raman_active": false, "kinetic_energy": "Y 54%, F 44%"}, {"frequency_cm-1": 201, "symmetry": "E1u (⊥ c)", "relative_intensity": 100, "raman_active": false, "kinetic_energy": "S 57%, Y 39%"}, {"frequency_cm-1": 203, "symmetry": "E2u", "relative_intensity": null, "raman_active": false, "kinetic_energy": "S 63%, Y 37%"}, {"frequency_cm-1": 206, "symmetry": "E2g", "relative_intensity": null, "raman_active": true, "kinetic_energy": "S 87%"}, {"frequency_cm-1": 209, "symmetry": "E1g", "relative_intensity": null, "raman_active": true, "kinetic_energy": "S 100%"}, {"frequency_cm-1": 222, "symmetry": "A2u (∥ c)", "relative_intensity": 50, "raman_active": false, "kinetic_energy": "Y 54%, F 27%, S 19%"}, {"frequency_cm-1": 225, "symmetry": "E1u (⊥ c)", "relative_intensity": 29, "raman_active": false, "kinetic_energy": "F 70%, Y 25%", "motion": "stretches Y–F"}, {"frequency_cm-1": 226, "symmetry": "E2g", "relative_intensity": null, "raman_active": true, "kinetic_energy": "F 65%, Y 22%", "motion": "stretches Y–F"}, {"frequency_cm-1": 265, "symmetry": "B1g", "relative_intensity": null, "raman_active": false, "kinetic_energy": "F 52%, S 29%, Y 20%"}, {"frequency_cm-1": 300, "symmetry": "A2u (∥ c)", "relative_intensity": 9, "raman_active": false, "kinetic_energy": "S 55%, Y 29%, F 16%"}, {"frequency_cm-1": 334, "symmetry": "A1g", "relative_intensity": null, "raman_active": true, "kinetic_energy": "S 100%"}, {"frequency_cm-1": 354, "symmetry": "B2u", "relative_intensity": null, "raman_active": false, "kinetic_energy": "S 78%, Y 22%"}, {"frequency_cm-1": 371, "symmetry": "B1g", "relative_intensity": null, "raman_active": false, "kinetic_energy": "S 64%, Y 29%"}, {"frequency_cm-1": 496, "symmetry": "E1u (⊥ c)", "relative_intensity": 0, "raman_active": false, "kinetic_energy": "F 100%", "motion": "stretches Y–F"}, {"frequency_cm-1": 496, "symmetry": "E2g", "relative_intensity": null, "raman_active": true, "kinetic_energy": "F 100%", "motion": "stretches Y–F"}]}}, "ground_state": {"method": "r²SCAN", "program": "dft", "energy_above_hull_meV_per_atom": 40, "magnetic_order": "none"}, "notes_on_the_results": {"notes": ["No line or strength counts as a value, since the structure is unstable.", "The Born charges, as means over directions and each element's atoms, are 3.84 for Y, −2.36 for S and −1.47 for F. A line's dipole needn't follow from the mean Born charges, since their principal values run from 2.23 to 5.13 for Y and from −1.65 to −1.09 for F.", "An imaginary frequency means that in r²SCAN the crystal would distort along that vibration. Moving the atoms along the vibration at 114i cm⁻¹ would lower the space group to P6_3mc.", "The remaining notes are on the crystal's structure and ground state.", "The crystal lies 40 meV per atom above another structure of this formula, one from the Materials Project in space group P4/nmm."]}, "run_times": {"this_property": ["r²SCAN DFPT Γ-point phonons, permittivity and Born charges with their ground state (12 atoms, 72 k-points, further k-points of its own for the field's response): 26 s on 16 vCPUs (AMD EPYC)."]}}